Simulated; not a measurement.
{"formula": "Hf2BSb", "space_group": "P6_3/mmc", "property": "relaxed structure and formation energy", "method": {"name": "r²SCAN", "program": "dft", "known_error": "On compounds other than oxides and halides in our tests, it missed measured formation enthalpies by 0.06 eV per atom and volumes by 1.6% on average. Its competing phases and elements may have used any of our builds. Put on one zero, their energies agreed within 0.13 meV per atom in nine of ten, but about one magnetic run in fifty ended in another state."}, "notes": ["A learned potential took the relaxation's first steps, and DFT finished it. No distortion of lower symmetry was looked for, except any that an order of spins or orbitals brings, so the crystal may be unstable against one.", "The values with spin–orbit coupling rest on a further run, with no atom moved. All the others leave it out.", "The hull is built from a list of measured and predicted phases of these elements, in the same method. Most of those were relaxed by a learned potential and then loosely by DFT, which in a few left the potential's cell as it was.", "In our tests the cohesive energies of 22 transition metals missed by 0.4 eV per atom on average, and a compound carries its elements' errors in proportion.", "The states at the Fermi level are averaged over about 0.1 eV.", "Our list of phases has no other structure of this formula, so none was compared."], "structure": {"cell": {"a": 3.512, "c": 13.801}, "sites": [["Hf", "4f", "1/3", "2/3", 0.5907], ["B", "2a", 0, 0, 0], ["Sb", "2c", "1/3", "2/3", 0.25]], "relaxed_in": "r²SCAN", "before_relaxation": {"source": "a calculated one from the Open Quantum Materials Database", "space_group": "P6_3/mmc", "cell": {"a": 3.502, "c": 13.977}, "sites": [["Hf", "4f", "1/3", "2/3", 0.5896], ["B", "2a", 0, 0, 0], ["Sb", "2c", "1/3", "2/3", 0.25]]}}, "values": {"formation_energy_eV_per_atom": -0.708, "energy_above_hull_meV_per_atom": 69, "cohesive_energy_eV_per_atom": 6.07, "band_gap_eV": 0.0, "states_at_fermi_level_per_eV_per_atom": 0.46, "unenhanced_sommerfeld_coefficient_mJ_per_K2_per_mol_of_atoms": 1.08, "density_g_per_cm3": 11.03, "volume_Å3_per_atom": 18.42, "magnetic_order": "none", "formation_energy_with_spin_orbit_eV_per_atom": -0.71, "band_gap_with_spin_orbit_eV": 0.0, "states_at_fermi_level_with_spin_orbit_per_eV_per_atom": 0.47, "dimensions_of_bonding": 3, "is_polar": false, "nearest_neighbours_Å": {"Hf–B": 2.38, "Hf–Sb": 2.99}, "neighbours": {"Hf": "3 B at 2.38 Å, 3 Sb at 2.99 Å and 9 Hf (3 at 3.22 and 6 at 3.51 Å)", "B": "6 Hf at 2.38 Å [BHf₆ octahedron, angles 85 to 95°]", "Sb": "6 Hf at 2.99 Å and 6 Sb at 3.51 Å"}, "lowest_mixture_of_other_formulas": [{"formula": "Hf5BSb3", "space_group": "P6_3/mcm", "share_of_atoms": 0.75, "formation_energy_eV_per_atom": -0.68, "structure_is_from": "Alexandria"}, {"formula": "HfB2", "space_group": "P6/mmm", "share_of_atoms": 0.25, "formation_energy_eV_per_atom": -1.07, "structure_is_from": "the Materials Project"}], "energy_above_that_mixture_meV_per_atom": 69}, "notes_on_the_results": {"notes": ["The formation energy is relative to hcp Hf, α-rhombohedral B and rhombohedral Sb.", "No lower state came from starting with parallel spins."]}, "run_times": {"relaxation_and_ground_state": ["The learned potential PET-MAD, first guess at the structure, which DFT may not use (8 atoms): 12 s on 4 vCPUs (AMD EPYC).", "r²SCAN single point, 5 runs (8 atoms): from 6 s (300 k-points, light settings) to 11 s (784 k-points) on 4 vCPUs (AMD EPYC), summing to 41 s.", "r²SCAN relaxation (8 atoms, 363 k-points, 4 steps): 9 s on 4 vCPUs (AMD EPYC).", "r²SCAN single point with band energies (8 atoms, 363 k-points, bands at 144 k-points): 12 s on 4 vCPUs (AMD EPYC).", "r²SCAN single point with density of states (8 atoms, 192 k-points, 1,536-point k-mesh for the density of states): 11 s on 4 vCPUs (AMD EPYC).", "r²SCAN+SOC single point with density of states (8 atoms, 192 k-points, 1,536-point k-mesh for the density of states): 22 s on 16 vCPUs (AMD EPYC).", "Together these used 12 vCPU-minutes."]}}